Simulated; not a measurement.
{"formula": "Tl3ScCr2Se6", "space_group": "C2/m", "property": "relaxed structure and formation energy", "method": {"name": "r²SCAN", "program": "our DFT code", "known_error": "On magnetic metals in our tests, it missed measured formation enthalpies by 0.08 eV per atom and volumes by 2% on average. Its competing phases and elements may have used any of our builds. Put on one zero, their energies agreed within 0.13 meV per atom in nine of ten, but about one magnetic run in fifty ended in another state."}, "notes": ["A learned potential took the relaxation's first steps, and DFT finished it. No distortion of lower symmetry was looked for, except any that an order of spins or orbitals brings, so the crystal may be unstable against one.", "The values with spin–orbit coupling rest on a further run, with no atom moved and the spins started along c. All the others leave it out. In our tests on six compounds, our DFT code and VASP differed by 0.01 eV per atom on average in the coupling's effect on the formation energy.", "The hull is built from a list of measured and predicted phases of these elements, in the same method. Most of those were relaxed by a learned potential and then loosely by DFT, which in a few left the potential's cell as it was.", "In our tests the cohesive energies of 22 transition metals missed by 0.4 eV per atom on average, and a compound carries its elements' errors in proportion.", "Without spin–orbit coupling, which lowers free atoms of Tl, Pb, Bi and Po, the cohesive energy is too high.", "The states at the Fermi level are averaged over about 0.1 eV.", "A label such as Tl1 counts that element's sites, in the structure's order.", "Our list of phases has no other structure of this formula, so none was compared.", "Without a U, r²SCAN can turn an insulating sulfide or selenide with moments into a metal, as r²SCAN did GaV₄S₈ in our tests, though most such metals had no gap in HSE06 either.", "r²SCAN can give a metal moments that are too large, or that the real one lacks, and can choose the wrong order."], "caution": "Some of these results are doubtful; see the notes after them.", "structure": {"cell": {"a": 6.661, "b": 11.521, "c": 7.957, "beta": 106.16}, "sites": [["Tl", "2a", 0, 0, 0], ["Tl", "4g", 0, 0.3395, 0], ["Sc", "2d", 0, 0.5, 0.5], ["Cr", "4h", 0, 0.1667, 0.5], ["Se", "4i", 0.2124, 0, 0.6812], ["Se", "8j", 0.2362, 0.326, 0.6868]], "relaxed_in": "r²SCAN", "before_relaxation": {"source": "a calculated one from the Alexandria database", "space_group": "C2/m", "cell": {"a": 6.685, "b": 11.563, "c": 7.962, "beta": 106.33}, "sites": [["Tl", "2a", 0, 0, 0], ["Tl", "4g", 0, 0.3402, 0], ["Sc", "2d", 0, 0.5, 0.5], ["Cr", "4h", 0, 0.1669, 0.5], ["Se", "4i", 0.2112, 0, 0.6806], ["Se", "8j", 0.2372, 0.3254, 0.6865]]}}, "values": {"formation_energy_eV_per_atom": -0.945, "energy_above_hull_meV_per_atom": 23, "cohesive_energy_eV_per_atom": 3.65, "band_gap_eV": 0.0, "states_at_fermi_level_per_eV_per_atom": 0.04, "unenhanced_sommerfeld_coefficient_mJ_per_K2_per_mol_of_atoms": 0.09, "density_g_per_cm3": 7.0, "volume_Å3_per_atom": 24.44, "magnetic_order": "ferromagnetic", "kind_of_order_is_decided_in_this_method": false, "net_moment_μB_per_formula_unit": 6.01, "formation_energy_with_spin_orbit_eV_per_atom": -0.91, "band_gap_with_spin_orbit_eV": 0.0, "states_at_fermi_level_with_spin_orbit_per_eV_per_atom": 0.06, "dimensions_of_bonding": 3, "is_polar": false, "nearest_neighbours_Å": {"Cr–Se": 2.58, "Sc–Se": 2.7, "Tl–Se": 3.23}, "neighbours": {"Tl1": "6 Se (2 at 3.23 and 4 at 3.30 Å)", "Tl2": "6 Se (2 at 3.24, 2 at 3.29 and 2 at 3.30 Å) and 6 Tl at 3.70 to 3.92 Å", "Sc": "6 Se (2 at 2.70 and 4 at 2.72 Å) [ScSe₆ octahedron, angles 84 to 96°]", "Cr": "6 Se (2 at 2.58 and 4 at 2.60 Å) [CrSe₆ octahedron, angles 84 to 93°]", "Se1": "2 Cr at 2.58 Å, 1 Sc at 2.70 Å and 3 Tl (1 at 3.23 and 2 at 3.29 Å)", "Se2": "2 Cr at 2.60 Å, 1 Sc at 2.72 Å and 3 Tl (1 at 3.24 and 2 at 3.30 Å)"}, "shortest_distances_of_other_pairs_Å": {"Sc–Cr": 3.84, "Cr–Cr": 3.84}, "lowest_mixture_of_other_formulas": [{"formula": "TlCrSe2", "space_group": "P-3m1", "share_of_atoms": 0.667, "formation_energy_eV_per_atom": -0.723, "structure_is_by_analogy": true}, {"formula": "TlScSe2", "space_group": "R-3m", "share_of_atoms": 0.333, "formation_energy_eV_per_atom": -1.456, "structure_is_from": "the Materials Project"}], "energy_above_that_mixture_meV_per_atom": 23}, "notes_on_the_results": {"notes": ["Through its 6 Se, each Tl shares edges with 6 Tl, 2 Sc and 4 Cr, and corners with 2 Sc and 4 Cr. Through its 6 Se, Sc shares edges with 6 Tl and 6 Cr, and corners with 6 Tl. Through its 6 Se, Cr shares edges with 6 Tl, 3 Sc and 3 Cr, and corners with 6 Tl.", "The formation energy is relative to hcp Tl, hcp Sc (ferromagnetic in r²SCAN, unlike the real metal; the moments lower that metal by about 40 meV per Sc atom), antiferromagnetic bcc Cr and trigonal Se.", "The magnetic order is undecided, since the lowest states are too close to rank with confidence.", "It has no gap, as the valence and conduction bands overlap, by at least 0.21 eV.", "With spin–orbit coupling it has no gap, as the valence and conduction bands, of both spins together, overlap by at least 0.30 eV. Without it there is none, as they overlap by at least 0.21 eV. The two overlaps come from different k-points, so a change in them needn't all be the coupling's."]}, "run_times": {"relaxation_and_ground_state": ["The learned potential PET-OMat, first guess at the structure, which DFT may not use (12 atoms): 9 s on 4 vCPUs (Intel Xeon).", "Our DFT code, r²SCAN single point, 2 runs (12 atoms): 11 s (108 k-points, light settings) and 23 s (32 k-points, spin-polarised) on 4 vCPUs.", "Our DFT code, r²SCAN single point, 16 runs (spin-polarised): from 9 s (12 atoms, 128 k-points, light settings) to 59 s (24 atoms, 72 k-points, light settings) on 16 vCPUs, summing to 8.0 min.", "Our DFT code, r²SCAN relaxation, 4 runs (spin-polarised): from 23 s (12 atoms, 63 k-points, 6 steps) to 89 s (12 atoms, 360 k-points, 3 steps) on 16 vCPUs (Intel Xeon), summing to 4.1 min.", "Our DFT code, r²SCAN single point with band energies, 5 runs (12 atoms, 384 k-points, spin-polarised): from 37 s (bands at 15 k-points) to 84 s (bands at 243 k-points) on 16 vCPUs (Intel Xeon), summing to 4.1 min.", "Our DFT code, r²SCAN single point with density of states (12 atoms, 63 k-points, 504-point k-mesh for the density of states, spin-polarised): 45 s on 16 vCPUs (Intel Xeon).", "Our DFT code, r²SCAN+SOC single point with density of states (12 atoms, 63 k-points, 504-point k-mesh for the density of states): 4.8 min on 16 vCPUs (Intel Xeon).", "Our DFT code, r²SCAN+SOC single point with band energies (12 atoms, 63 k-points, bands at 15 k-points): 40 s on 16 vCPUs (Intel Xeon).", "Together these used 6.0 vCPU-hours."]}}